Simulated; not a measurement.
{"formula": "Na2Ge3P3", "space_group": "C2/m", "property": "phonon spectrum", "method": {"name": "harmonic phonons by finite displacements in r²SCAN", "program": "The DFT code for the forces and phonopy 4.13 for the interpolation, with our own scripts for the force constants and sums", "known_error": "In our tests of r²SCAN on insulators without moments, the highest optical frequency at Γ, without any longitudinal shift, was typically 1.3% from the measured one (91 crystals) and the entropy at 298 K 1.2% (62), with nine in ten within about 6 and 4%, but one soft polar mode was 30% too low."}, "notes": ["The force constants are from frozen waves at 6 distinct wavevectors, on a superlattice that is at least 7 Å across.", "The LO–TO splitting is from Born charges and ε∞ found by perturbation theory with r²SCAN.", "The optical frequencies at Γ are without the shift of the longitudinal modes.", "On a superlattice under 10 Å across the displacements may be off by 5% or more, since it has few of the long waves on which they rest.", "The sums over the modes are given whether or not the crystal survives to each temperature, and leave out anharmonicity and thermal expansion.", "An instability between the calculated wavevectors could be missed, as could a weak one to a uniform strain.", "The Debye temperature is that of a Debye spectrum with the same mean frequency, and can lie far from the usual one, which rests on the sound waves.", "The dispersion's lines are in the reciprocal axes of the conventional cell, and run from Γ up to the wave that doubles the primitive cell. A point with * is interpolated, which is least sure for the lowest branches, and can make a real mode imaginary. At ζ = 0 the longitudinal modes have their shift for that direction. On a superlattice under 10 Å across, a low mode with * can be off by half or more, as one was in our test of HfVGe.", "Wavevectors q are in the reciprocal axes of the conventional cell.", "The remaining notes are on the crystal's structure and ground state.", "The gap in r²SCAN is typically 20 to 30% too narrow, by our tests."], "structure": {"cell": {"a": 17.614, "b": 3.615, "c": 11.374, "beta": 93.06}, "sites": [["Na", "4i", 0.1531, 0, 0.0345], ["Na", "4i", 0.1674, 0, 0.3608], ["Ge", "4i", 0.01, 0, 0.207], ["Ge", "4i", 0.0433, 0, 0.5885], ["Ge", "4i", 0.3273, 0, 0.2376], ["P", "4i", 0.2522, 0, 0.804], ["P", "4i", 0.373, 0, 0.4373], ["P", "4i", 0.4356, 0, 0.1288]], "relaxed_in": "r²SCAN", "starting_structure": "a calculated one from the Open Quantum Materials Database"}, "values": {"has_imaginary_modes": false, "highest_frequency_cm-1": 392, "optical_frequencies_at_gamma_cm-1": [49, 54, 55, 71, 79, 86, 87, 89, 91, 97, 101, 106, 109, 117, 118, 119, 122, 132, 142, 143, 160, 166, 184, 187, 194, 200, 205, 205, 264, 307, 310, 326, 326, 326, 335, 336, 340, 350, 352, 352, 354, 367, 369, 380, 385], "highest_longitudinal_frequency_at_gamma_cm-1": 392, "frequencies_at_zone_boundary_cm-1": {"q = (0, 0, 1/2)": [26, 28, 41, 42, 49, 54, 68, 83, 86, 87, 87, 90, 102, 105, 107, 107, 108, 109, 121, 124, 132, 138, 151, 164, 165, 191, 194, 198, 202, 205, 209, 264, 306, 311, 325, 326, 335, 335, 336, 341, 350, 352, 352, 354, 367, 369, 381, 386], "q = (1, 0, 1/2)": [30, 30, 42, 47, 52, 72, 74, 82, 82, 85, 87, 97, 100, 100, 104, 109, 114, 115, 121, 122, 131, 140, 151, 159, 172, 183, 190, 197, 197, 202, 211, 265, 307, 309, 325, 326, 326, 335, 336, 339, 350, 352, 352, 355, 364, 367, 385, 391], "q = (1, 0, 0)": [32, 41, 43, 47, 49, 70, 70, 79, 87, 87, 88, 92, 94, 102, 106, 109, 113, 113, 120, 121, 132, 142, 155, 163, 167, 183, 194, 195, 197, 203, 208, 265, 307, 311, 323, 325, 326, 335, 336, 341, 350, 352, 353, 356, 363, 368, 389, 391], "q = (1/2, 1/2, 1/2)": [65, 68, 76, 81, 87, 95, 98, 102, 105, 108, 119, 122, 129, 137, 138, 146, 150, 153, 154, 162, 163, 166, 168, 173, 176, 179, 182, 200, 200, 205, 212, 274, 293, 293, 306, 306, 321, 326, 327, 332, 347, 350, 350, 352, 355, 355, 375, 377], "q = (1/2, 1/2, 0)": [67, 67, 78, 79, 88, 97, 97, 101, 103, 110, 117, 124, 126, 138, 140, 147, 147, 154, 154, 161, 164, 166, 169, 172, 174, 182, 182, 200, 201, 203, 211, 274, 293, 293, 306, 306, 322, 326, 327, 331, 348, 350, 350, 350, 355, 355, 376, 376]}, "dispersion_cm-1": {"(ζ, 0, 0)": {"ζ = 0": [0, 0, 0, 50, 54, 55, 71, 79, 86, 87, 89, 97, 101, 101, 106, 109, 117, 118, 119, 122, 132, 142, 148, 161, 168, 187, 190, 194, 200, 205, 212, 264, 308, 310, 325, 326, 326, 335, 336, 340, 350, 352, 354, 354, 367, 369, 385, 391], "ζ = 1/2*": [22, 24, 33, 48, 52, 62, 71, 79, 86, 88, 89, 94, 97, 104, 104, 110, 114, 116, 120, 122, 132, 140, 154, 160, 168, 185, 191, 194, 200, 204, 210, 265, 307, 311, 324, 325, 326, 335, 336, 340, 350, 352, 353, 355, 365, 368, 387, 391], "ζ = 1": [32, 41, 43, 47, 49, 70, 70, 79, 87, 87, 88, 92, 94, 102, 106, 109, 113, 113, 120, 121, 132, 142, 155, 163, 167, 183, 194, 195, 197, 203, 208, 265, 307, 311, 323, 325, 326, 335, 336, 341, 350, 352, 353, 356, 363, 368, 389, 391]}, "(0, ζ, 0)": {"ζ = 0": [0, 0, 0, 49, 54, 55, 71, 79, 86, 87, 89, 91, 97, 105, 106, 109, 117, 118, 122, 123, 132, 142, 143, 160, 166, 184, 187, 194, 200, 205, 205, 264, 307, 310, 325, 326, 330, 335, 340, 340, 352, 352, 354, 367, 369, 369, 380, 385], "ζ = 1/2*": [66, 68, 78, 79, 88, 97, 98, 101, 103, 109, 118, 123, 130, 132, 144, 146, 148, 153, 156, 161, 164, 164, 170, 172, 175, 181, 182, 200, 201, 203, 211, 274, 293, 293, 306, 306, 322, 326, 327, 331, 349, 349, 350, 351, 355, 355, 376, 376], "ζ = 1": [32, 41, 43, 47, 49, 70, 70, 79, 87, 87, 88, 92, 94, 102, 106, 109, 113, 113, 120, 121, 132, 142, 155, 163, 167, 183, 194, 195, 197, 203, 208, 265, 307, 311, 323, 325, 326, 335, 336, 341, 350, 352, 353, 356, 363, 368, 389, 391]}, "(0, 0, ζ)": {"ζ = 0": [0, 0, 0, 49, 54, 55, 71, 85, 86, 87, 89, 92, 97, 101, 106, 109, 117, 118, 119, 122, 132, 142, 144, 160, 167, 186, 194, 200, 203, 205, 210, 264, 307, 310, 325, 326, 335, 335, 336, 340, 350, 352, 352, 354, 367, 369, 382, 385], "ζ = 1/4*": [17, 17, 30, 46, 49, 54, 71, 85, 85, 87, 88, 97, 99, 100, 102, 109, 114, 114, 121, 123, 132, 140, 149, 162, 167, 188, 194, 200, 203, 204, 209, 264, 307, 311, 325, 326, 335, 335, 336, 340, 350, 352, 352, 354, 367, 369, 381, 386], "ζ = 1/2": [26, 28, 41, 42, 49, 54, 68, 83, 86, 87, 87, 90, 102, 105, 107, 107, 108, 109, 121, 124, 132, 138, 151, 164, 165, 191, 194, 198, 202, 205, 209, 264, 306, 311, 325, 326, 335, 335, 336, 341, 350, 352, 352, 354, 367, 369, 381, 386]}}, "density_of_states": {"bin_width_cm-1": 20, "percent_of_modes": [0, 1, 3, 7, 9, 7, 9, 8, 8, 8, 3, 0, 0, 2, 2, 4, 9, 11, 5, 1]}, "mean_frequency_cm-1": 202, "mean_frequency_by_element_cm-1": {"Na": 127, "Ge": 179, "P": 274}, "debye_temperature_of_the_mean_frequency_K": 387, "widest_gap_cm-1": 50, "branch_groups": [{"branches": 31, "range_cm-1": [0, 214], "kinetic_energy_percent": {"Ge": 43, "Na": 38, "P": 18}}, {"branches": 1, "range_cm-1": [264, 274], "kinetic_energy_percent": {"Ge": 91}}, {"branches": 16, "range_cm-1": [293, 392], "kinetic_energy_percent": {"P": 76, "Ge": 23}}], "zero_point_energy_meV_per_atom": 37.6, "vibrational_free_energy_meV_per_atom": {"50 K": 37, "100 K": 33, "200 K": 16, "298 K": -11, "600 K": -137, "1000 K": -362}, "vibrational_entropy_J_per_K_mol_atoms": {"50 K": 3.4, "100 K": 10.3, "200 K": 22.3, "298 K": 31.0, "600 K": 47.5, "1000 K": 60.1}, "isochoric_heat_capacity_J_per_K_mol_atoms": {"50 K": 6.5, "100 K": 13.8, "200 K": 20.4, "298 K": 22.7, "600 K": 24.3, "1000 K": 24.7}, "isochoric_specific_heat_at_298_K_J_per_g_K": 0.508, "mean_on_site_force_constant_N_per_m": {"Na": 25, "Ge": 180, "P": 156}, "rms_displacement_along_one_axis_at_298_K_Å": {"Na": 0.174, "Ge": 0.105, "P": 0.106}, "rms_displacement_along_one_axis_at_0_K_Å": {"Na": 0.081, "Ge": 0.044, "P": 0.052}, "rms_displacement_by_axis_at_298_K_Å": {"Na": {"a": 0.198, "b": 0.153, "c": 0.167}, "Ge": {"a": 0.107, "b": 0.094, "c": 0.113}, "P": {"a": 0.115, "b": 0.094, "c": 0.11}}}, "ground_state": {"method": "r²SCAN", "program": "dft", "energy_above_hull_meV_per_atom": 0, "magnetic_order": "none"}, "notes_on_the_results": {"notes": ["The zone's boundary is listed only where a wave doubles the cell. The softest mode there has 70% of its kinetic energy on Ge and 24% on P, and moves the atoms mostly along a."]}, "run_times": {"this_property": ["r²SCAN single point (16 atoms, 80 k-points): 26 s on 4 vCPUs (AMD EPYC).", "r²SCAN single point, 128 runs: from 5 s (16 atoms, 80 k-points) to 36 s (32 atoms, 40 k-points) on 16 vCPUs (AMD EPYC), summing to 50 min.", "r²SCAN DFPT permittivity and Born charges with their ground state (16 atoms, 60 k-points, further k-points of its own for the field's response): 72 s on 16 vCPUs (AMD EPYC).", "phonopy, phonon spectrum and thermal properties from given force constants (16 atoms): 6 s on 4 vCPUs (Intel Xeon).", "phonopy, phonon density of states from given force constants (16 atoms): 3 s on 4 vCPUs (Intel Xeon).", "phonopy, phonon dispersion from given force constants (16 atoms): 2 s on 4 vCPUs (Intel Xeon).", "Together these used 14 vCPU-hours."]}}